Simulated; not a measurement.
{"title": "Selective deposition: the packing of a layer of APTES [(3-aminopropyl)triethoxysilane] on amorphous HfO₂ with 6.7 OH per nm²", "series": [{"series": "Selective deposition: a layer of APTES [(3-aminopropyl)triethoxysilane] on each surface", "what_changes": "the surface"}, {"series": "Selective deposition: a layer of each inhibitor on amorphous HfO₂ with 6.7 OH per nm²", "what_changes": "the inhibitor"}], "layer": "a layer of SiC₇H₁₈NO₂ from APTES, held by Si–O and N–Hf bonds, in place of some of the face's H", "equation": "APTES + H* → SiC₇H₁₈NO₂* + C₂H₆O", "notation": "A star marks what is bound to the surface.", "method": {"slab": "The slab was cut from a glass that the learned potential PET-MAD-S 1.6 quenched from the melt, and that r²SCAN+rVV10 relaxed to zero stress. Its lower part is held, and carries three split water molecules. That potential placed the water, and annealed the slab, and r²SCAN+rVV10 then chose among several forms. For this record DFT relaxed all but the 49 held atoms of the slab's 105 (Hf₂₈H₁₄O₆₃), in a periodic cell of 11.05 by 10.82 Å at 92° (1.19 nm²) that is 32.5 Å high.", "dft": "Plane-wave PAW DFT, with a cutoff of 540 eV (around which the plane waves fade out), the Γ point alone, Gaussian smearing of 0.01 eV and a dipole correction. Each gas is one molecule in a box, at the same cutoff. Structures were converged on r²SCAN+rVV10's own forces, nearly always to 0.04 eV/Å, and to 0.1 unless a doubt says otherwise, by our optimiser, in which a learned potential only chooses the next point. Each energy is then a single point with a search for lower electronic states, magnetic ones included. The values in HSE06-D3(BJ), optB88-vdW, rev-vdW-DF2 and ωB97M-V are such single points on r²SCAN+rVV10's structures, and not those methods' own minima or saddles.", "form": "Its form is the product of a first reaction on the clean face: exchange of its OEt with the face's O–H. Our rule on r²SCAN+rVV10's rates picked it as the likeliest to last, of the forms that were calculated.", "search": "Molecules were added one at a time, from 261 starts in all, which the potential PET-MAD (PET-MAD-S 1.6, learned from r²SCAN without spin), with D3(BJ) added, relaxed and ranked. In that search each took the lowest site that was left, and the earlier ones kept theirs, though DFT may have preferred other sites at each coverage. The best were also annealed from 450 K with a second learned potential. At each listed coverage DFT took a few steps from the best few of each search, and relaxed the lowest. A lower packing may exist.", "lower_forms": "In r²SCAN+rVV10, the search for a precursor's reactions on this layer found the layer with a hole 0.18 eV lower. In r²SCAN+rVV10, the search for a molecule's loss from this layer found the cell with 2 molecules 0.15 eV lower. DFT relaxed each such form, in which molecules or protons have moved. The energies below are the lowest forms', but the structures, their other properties and the run times are the first search's."}, "known_errors": ["This method's transition states missed our check against measurements: r²SCAN+rVV10 put 18 of 19, mostly of small molecules on silicon and metals, lower against the gas than experiments do, and was off by 0.38 eV on average (76% of their mean size, or 3.7 decades in a rate at 250 °C), and rev-vdW-DF2 by 0.30 eV (59%). A second check judged r²SCAN+rVV10's mean errors by pass marks that we fixed beforehand. Its measurements are mostly of small molecules, and its desorptions mostly of weakly bound ones, near 200 K. The 55 free-energy barriers to desorption from metals were 22% off, mostly too high, which passes, but is no better than guessing one value for all (rev-vdW-DF2 was 30% off, mostly too low, and misses). Without Au and Ag r²SCAN+rVV10's error is 32%, which would miss. The 31 on bare oxides and graphite were 18% off, which passes (rev-vdW-DF2 was 29% off, and misses). The 20 prefactors of desorption were 1.5 decades off, mostly too high, which only just passes, but is no better than guessing one value for all. The 16 free-energy barriers to a first reaction on metals were 26% off, mostly too low, which misses (rev-vdW-DF2 was 26% off, mostly too low, and misses). The 14 free-energy barriers to a layer's decomposition on metals were 51% off, mostly too high, which misses, and is no better than guessing one value for all (rev-vdW-DF2 was 50% off, and misses). The worst was four times too high, in a perfect layer that left its fragments no free site, and 3 more layers gave no value. The 10 chances that a precursor reacts at a collision were 4.2 decades off, too high in 8, which misses, and is no better than guessing one value for all (rev-vdW-DF2 was 4.0 decades off, too high in 8, and misses). About half of those references are our estimates from the dose that saturates a face, whereas the calculation is for its best site. The 12 chances that H₂ or CH₄ reacts at a collision with a metal were 1.6 decades off, too high in 12, which passes (rev-vdW-DF2 was 1.0 decades off, too high in 10, and passes). The 43 full layers' densities were 27% off, which misses. On metals the outcome was right for 42 of 43 molecules that react on heating, and 18 of 27 that leave whole, which misses. Another 5 of its slowest cases hadn't ended. No rate was checked for a precursor of Mo, Ru or Hf, on a native oxide, or for any precursor on a layer.", "Of 30 random early layers that were searched again, twice as hard and from another seed, 28 (nine on conductors) were compared in r²SCAN+rVV10, as the other two had since been given another form. The full layer's count changed in 10 (36%), by one molecule in seven and by two in three, so its density is rough. At the same coverage the mean energy of adding moved by 0.05 eV on average (4% of its mean size), either way. The first molecule's moved by over 0.1 eV in five, and by 0.69 eV (32%) at most.", "This is one patch of 1.2 nm² of one glass, whose sites differ from each other and from other patches'.", "Every molecule takes one form, that of the first on the clean face, and counts only if it lies about as close to the face as that. Later reactions, such as further bonds to the face or cross-links, are left out, as are the barriers to adding each molecule. The cell holds a whole number of molecules, so the density comes in steps of 0.84 per nm². A real layer has disorder and gaps that so small a cell can't show.", "Energies are electronic ones, extrapolated to no smearing, with no zero-point, thermal or entropy terms and no spin–orbit coupling. They hold for this slab and coverage, and the slab's size wasn't varied for this case.", "These are calculated steps on ideal slabs, and no forecast of whether or where a film grows, even where the methods agree. A rule that we built on such steps called 22 of 50 published cases of selective deposition rightly (44%), where always saying “no selectivity” gets 25."], "coverages": {"about": "An energy of adding is the equation's, for each molecule that was added since the row before, and is negative where that is favourable. Heights are those of each molecule's top atom above the clean face's four highest heavy atoms. The hidden share and the widest opening (a circle's diameter) are of the molecules' van der Waals spheres, seen from straight above. The spacing is the mean distance to the nearest molecule's foot. Charges are Bader's, for each molecule's largest fragment. All but the energies are r²SCAN+rVV10's.", "in_order": [{"molecules": 0, "per_nm2": 0.0, "protons_on_the_face": {"O–H": 8}, "dipole_e_Å": 0.45, "levels_from_the_vacuum_eV": {"highest_filled": -5.68, "lowest_empty": -1.4}}, {"molecules": 1, "per_nm2": 0.8, "energy_of_adding_eV": {"r²SCAN+rVV10": -1.89, "rev-vdW-DF2": -1.63, "optB88-vdW": -1.91, "HSE06-D3(BJ)": -2.07, "ωB97M-V": -1.96}, "bonds_to_the_face": {"N–Hf": {"for_each_molecule": 1.0, "mean_Å": 2.43}, "Si–O": {"for_each_molecule": 1.0, "mean_Å": 1.63}}, "hydrogen_bonds": {"the face's O–H to its O": {"for_each_molecule": 1.0, "mean_Å": 1.92}}, "heights_Å": [4.3], "spacing_Å": 10.8, "hidden_share": 0.51, "widest_opening_Å": 5.5, "charge_e": 0.88, "protons_on_the_face": {"O–H": 7}, "dipole_e_Å": 0.77, "levels_from_the_vacuum_eV": {"highest_filled": -5.32, "lowest_empty": -0.94}}, {"molecules": 2, "per_nm2": 1.7, "is": "the full layer", "energy_of_adding": "In r²SCAN+rVV10 it's -1.10 eV between the first search's packings, and -1.26 between the lowest forms found. What lowered one of the two cells may lower the other too, so it probably lies between those.", "bonds_to_the_face": {"N–Hf": {"for_each_molecule": 0.5, "mean_Å": 2.43}, "Si–O": {"for_each_molecule": 1.0, "mean_Å": 1.61}}, "hydrogen_bonds": {"the face's O–H to its O": {"for_each_molecule": 1.5, "mean_Å": 2.06}, "its N–H to the face's O": {"for_each_molecule": 0.5, "mean_Å": 2.2}}, "heights_Å": [4.2, 6.2], "spacing_Å": 7.4, "hidden_share": 0.89, "widest_opening_Å": 1.5, "charge_e": 0.84, "protons_on_the_face": {"O–H": 6}, "dipole_e_Å": 0.81, "levels_from_the_vacuum_eV": {"highest_filled": -5.21, "lowest_empty": -0.85}}, {"molecules": 3, "per_nm2": 2.5, "is": "one more than the full layer", "energy_of_adding": "In r²SCAN+rVV10 it's -0.43 eV between the first search's packings, and -0.28 between the lowest forms found. What lowered one of the two cells may lower the other too, so it probably lies between those.", "bonds_to_the_face": {"N–Hf": {"for_each_molecule": 0.7, "mean_Å": 2.4}, "Si–O": {"for_each_molecule": 1.0, "mean_Å": 1.61}}, "hydrogen_bonds": {"the face's O–H to its O": {"for_each_molecule": 0.7, "mean_Å": 1.7}, "its N–H to the face's O": {"for_each_molecule": 0.7, "mean_Å": 2.2}}, "heights_Å": [5.0, 5.8, 7.1], "spacing_Å": 4.6, "hidden_share": 0.99, "widest_opening_Å": 0.5, "charge_e": 0.86, "protons_on_the_face": {"O–H": 5}, "dipole_e_Å": 1.0, "levels_from_the_vacuum_eV": {"highest_filled": -5.01, "lowest_empty": -0.55}}]}, "full_layer": {"criterion": "By our own criterion the layer is full once further molecules would each gain over 1.1 eV less than the first, on average. That includes 0.2 eV, as its first molecule lies deeper than in the separate calculation on the clean face. The rest is, roughly and within bounds of our own, how much more weakly a molecule could bind and still be taken up and stay at 200 °C.", "molecules": 2, "per_nm2": 1.7, "count_by_each_method_among_the_listed_coverages": {"r²SCAN+rVV10": 2, "rev-vdW-DF2": 2, "optB88-vdW": 2, "HSE06-D3(BJ)": 2, "ωB97M-V": 2}}, "values": [{"quantity": "the energy of adding the first molecule", "eV": {"r²SCAN+rVV10": -1.89, "rev-vdW-DF2": -1.63, "optB88-vdW": -1.91, "HSE06-D3(BJ)": -2.07, "ωB97M-V": -1.96}, "agreement": "The slab's 5 methods with dispersion agree on the sign, and span 0.44 eV, or 23% of r²SCAN+rVV10's value."}, {"quantity": "the mean energy of adding a molecule, up to the full layer", "eV": {"r²SCAN+rVV10": -1.57, "rev-vdW-DF2": -1.33, "optB88-vdW": -1.66, "HSE06-D3(BJ)": -1.72, "ωB97M-V": -1.68}, "agreement": "The slab's 5 methods with dispersion agree on the sign, and span 0.39 eV, or 25% of r²SCAN+rVV10's value."}], "structure": {"about": "The full layer as r²SCAN+rVV10 relaxed it, in Å, without the hydrogens on carbon. The vacuum lies along +z.", "cell_in_the_plane": [[11.05, 0.0], [-0.3, 10.82]], "molecules": ["N -2.64 12.05 17.33; C -1.73 11.23 18.19; C -0.26 11.59 18.01; C 0.64 10.47 18.55; Si 2.48 10.37 18.27; O 2.91 8.82 18.70; C 2.61 8.36 20.03; C 1.57 7.26 20.00; O 3.28 11.38 19.31; C 4.57 11.06 19.85; C 4.58 11.33 21.34; H -2.25 12.99 17.27; H -3.52 12.17 17.82", "N 9.31 4.26 17.72; C 8.61 4.80 18.89; C 7.59 3.80 19.40; C 6.71 4.33 20.53; Si 5.42 5.59 20.03; O 6.05 7.09 19.77; C 6.74 7.85 20.76; C 7.67 8.82 20.08; O 4.39 5.79 21.31; C 3.52 4.77 21.76; C 2.94 5.16 23.10; H 10.09 4.87 17.47; H 8.68 4.27 16.93"], "atoms_of_the_face_that_they_are_bonded_to": "Hf 7.97 0.17 15.27; O 3.02 10.64 16.76; O 4.68 5.18 18.69"}, "run_times": ["search for a layer's packing with the learned potential PET-MAD and D3(BJ), 4 runs (134 to 221 atoms): 536 to 760 s each on 32 vCPUs (AMD EPYC).", "r²SCAN+rVV10 relaxation, with the learned potential PET-MAD choosing the steps, 3 runs (105 to 133 atoms): 23 to 348 s each on 16 vCPUs (AMD EPYC, Intel Xeon).", "r²SCAN+rVV10 single point, with a search for lower electronic states, 6 runs (105 to 189 atoms): 88 to 570 s each on 16 vCPUs (AMD EPYC, Intel Xeon).", "anneals by molecular dynamics, and relaxations with a learned potential, and not DFT, 3 runs (133 to 189 atoms): 140 to 152 s each on one shared H100.", "r²SCAN+rVV10 start of a relaxation, with the learned potential PET-MAD choosing the steps, 15 runs (133 to 189 atoms): 63 to 254 s each on 16 vCPUs (AMD EPYC, Intel Xeon).", "r²SCAN+rVV10 relaxation of a molecule in the DFT code, with the learned potential PET-MAD choosing the steps (37 atoms): 55 s on 16 vCPUs (AMD EPYC).", "r²SCAN+rVV10 single point of a molecule in the DFT code, with a search for lower electronic states (37 atoms): 52 s on 16 vCPUs (AMD EPYC).", "r²SCAN+rVV10 relaxation of a molecule in the DFT code, with the learned potential PET-MAD choosing the steps (9 atoms): 38 s on 8 vCPUs (Intel Xeon).", "r²SCAN+rVV10 single point of a molecule in the DFT code, with a search for lower electronic states (9 atoms): 38 s on 8 vCPUs (Intel Xeon).", "search for a layer's weakest molecule with the learned potential PET-MAD and D3(BJ) (163 atoms): 85 s on 16 vCPUs (AMD EPYC).", "rev-vdW-DF2 single point, with a search for lower electronic states, 5 runs (105 to 189 atoms): 49 to 98 s each on 16 vCPUs (AMD EPYC).", "optB88-vdW single point, with a search for lower electronic states, 5 runs (105 to 189 atoms): 64 to 233 s each on 16 vCPUs (AMD EPYC, Intel Xeon).", "HSE06-D3(BJ) single point, with a search for lower electronic states (105 atoms): 21 s on one H200.", "ωB97M-V single point, with a search for lower electronic states (105 atoms): 47 s on one H200.", "HSE06-D3(BJ) single point, with a search for lower electronic states, 4 runs (133 to 189 atoms): 514 to 1,366 s each on 16 vCPUs (AMD EPYC, Intel Xeon).", "ωB97M-V single point, with a search for lower electronic states, 4 runs (133 to 189 atoms): 2,164 to 5,294 s each on 16 vCPUs (AMD EPYC, Intel Xeon).", "rev-vdW-DF2 single point of a molecule in the DFT code, with a search for lower electronic states (37 atoms): 38 s on 16 vCPUs (AMD EPYC).", "optB88-vdW single point of a molecule in the DFT code, with a search for lower electronic states (37 atoms): 37 s on 16 vCPUs (AMD EPYC).", "HSE06-D3(BJ) single point of a molecule in the DFT code, with a search for lower electronic states (37 atoms): 11 s on one H100.", "ωB97M-V single point of a molecule in the DFT code, with a search for lower electronic states (37 atoms): 20 s on one H100.", "rev-vdW-DF2 single point of a molecule in the DFT code, with a search for lower electronic states (9 atoms): 19 s on 8 vCPUs (AMD EPYC).", "optB88-vdW single point of a molecule in the DFT code, with a search for lower electronic states (9 atoms): 17 s on 8 vCPUs (AMD EPYC).", "HSE06-D3(BJ) single point of a molecule in the DFT code, with a search for lower electronic states (9 atoms): 20 s on 8 vCPUs (AMD EPYC).", "ωB97M-V single point of a molecule in the DFT code, with a search for lower electronic states (9 atoms): 57 s on 8 vCPUs (AMD EPYC)."]}